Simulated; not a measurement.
{"series": "X–H + H on an anion → bare X + H₂, in a cell of charge +1 (X is the site's own atom), at the dangling bond that H102 leaves in a stack of HfO₂/SiO₂ on Si(001), and in stacks of the same bonding, by the channel's share of Ge", "what_changes": "the channel's share of Ge", "about": "These values are gathered from the members' own records, and the series may have further members that aren't given here. A pair of members is compared in the methods that have both. The methods disagree on it if two put it in opposite orders, each by more than any stated margin, and it's otherwise too close to tell if one is within that margin. Signs are counted likewise. A percentage is null where the mean size is within the margin. Agreement between methods doesn't show that they're right.", "quantities": [{"quantity": "the barrier from the start, in eV", "methods_and_checks": [{"for": ["0%: a dangling bond on Si, backed by two Si and one O, with Si"], "about": "Plane-wave PAW DFT, with waves that fade out about a cutoff of 510 eV and end at 561, the one k-point (¼, ¼, ¼) and 0.01 eV of Gaussian smearing. A learned potential proposed each route, and r²SCAN and HSE06 each relaxed its ends and its elastic band, unless a member's note says otherwise. The other hybrids are single points on HSE06's path, and the other functionals on r²SCAN's. Each member has its own lowest route, so the partner atoms can differ, as well as what the series changes. A route has a start and an end. Each is this route's own local minimum, with the reactants or the products side by side, and their lowest form can lie well under it. A site alone was relaxed once from the clean stack's structure, with no search for lower forms. Against 10 measured activation energies of H₂'s reaction with dangling bonds and of the H's loss, with zero-point terms, HSE06 was 0.35 eV off on average (16% of their size). That missed our marks, but beat predicting no change between like cases. The others' mean misses were: HISS 0.36 eV (17%), r²SCAN 0.39 eV (18%). At the Si and Ge of a channel, its barriers counted from H₂ in the gas were on average 0.33 eV too low (21%), and its energies to free an H atom 0.48 eV too high (18%). Some of the measured barriers count from H₂ dissolved in the oxide, which could move that first error by 0.1 eV (6%) either way. Those are all in Si, SiGe, SiC or SiO₂, and no other material's, passivant's or step's energy was checked. For HfO₂/SiO₂ on Si(001), the HSE06 barrier for holes from Si into amorphous SiO₂, as a mean over its interfaces, is 0.61 eV (14%) under the median of 4 laboratories' measurements. For HfO₂/SiO₂ on Si(001), the HSE06 barrier for holes from amorphous HfO₂ into amorphous SiO₂, as a mean over its interfaces, is 0.54 eV (53%) under the median of 2 laboratories' measurements. For HfO₂/SiO₂ on Si(001), the HSE06 barrier for electrons from the valence edge of Si into amorphous SiO₂, as a mean over its interfaces, is 0.63 eV (15%) under the median of 2 laboratories' measurements. "}, {"for": ["25%: a dangling bond on Si, backed by one Ge, one O and one Si, with Si₀.₇₅Ge₀.₂₅"], "about": "Plane-wave PAW DFT, with waves that fade out about a cutoff of 510 eV and end at 561, the one k-point (¼, ¼, ¼) and 0.01 eV of Gaussian smearing. A learned potential proposed each route, and r²SCAN and HSE06 each relaxed its ends and its elastic band, unless a member's note says otherwise. The other hybrids are single points on HSE06's path, and the other functionals on r²SCAN's. Each member has its own lowest route, so the partner atoms can differ, as well as what the series changes. A route has a start and an end. Each is this route's own local minimum, with the reactants or the products side by side, and their lowest form can lie well under it. A site alone was relaxed once from the clean stack's structure, with no search for lower forms. Against 10 measured activation energies of H₂'s reaction with dangling bonds and of the H's loss, with zero-point terms, HSE06 was 0.35 eV off on average (16% of their size). That missed our marks, but beat predicting no change between like cases. The others' mean misses were: HISS 0.36 eV (17%), r²SCAN 0.39 eV (18%). At the Si and Ge of a channel, its barriers counted from H₂ in the gas were on average 0.33 eV too low (21%), and its energies to free an H atom 0.48 eV too high (18%). Some of the measured barriers count from H₂ dissolved in the oxide, which could move that first error by 0.1 eV (6%) either way. Those are all in Si, SiGe, SiC or SiO₂, and no other material's, passivant's or step's energy was checked. For HfO₂/SiO₂ on Si₀.₇₅Ge₀.₂₅(001), the HSE06 barrier for holes from amorphous HfO₂ into amorphous SiO₂, as a mean over its interfaces, is 0.54 eV (53%) under the median of 2 laboratories' measurements. "}, {"for": ["50%: a dangling bond on Si, backed by one Ge, one O and one Si, with Si₀.₅Ge₀.₅"], "about": "Plane-wave PAW DFT, with waves that fade out about a cutoff of 510 eV and end at 561, the one k-point (¼, ¼, ¼) and 0.01 eV of Gaussian smearing. A learned potential proposed each route, and r²SCAN and HSE06 each relaxed its ends and its elastic band, unless a member's note says otherwise. The other hybrids are single points on HSE06's path, and the other functionals on r²SCAN's. Each member has its own lowest route, so the partner atoms can differ, as well as what the series changes. A route has a start and an end. Each is this route's own local minimum, with the reactants or the products side by side, and their lowest form can lie well under it. A site alone was relaxed once from the clean stack's structure, with no search for lower forms. Against 10 measured activation energies of H₂'s reaction with dangling bonds and of the H's loss, with zero-point terms, HSE06 was 0.35 eV off on average (16% of their size). That missed our marks, but beat predicting no change between like cases. The others' mean misses were: HISS 0.36 eV (17%), r²SCAN 0.39 eV (18%). At the Si and Ge of a channel, its barriers counted from H₂ in the gas were on average 0.33 eV too low (21%), and its energies to free an H atom 0.48 eV too high (18%). Some of the measured barriers count from H₂ dissolved in the oxide, which could move that first error by 0.1 eV (6%) either way. Those are all in Si, SiGe, SiC or SiO₂, and no other material's, passivant's or step's energy was checked. For HfO₂/SiO₂ on Si₀.₅Ge₀.₅(001), the HSE06 barrier for holes from amorphous HfO₂ into amorphous SiO₂, as a mean over its interfaces, is 0.54 eV (53%) under the median of 2 laboratories' measurements. For HfO₂/SiO₂ on Si₀.₅Ge₀.₅(001), the HSE06 barrier for electrons from Si₀.₅Ge₀.₅ into amorphous SiO₂, as a mean over its interfaces, is 0.75 eV (24%) under one laboratory's measurement. "}], "members": [{"member": "0%: a dangling bond on Si, backed by two Si and one O, with Si", "HSE06": 0.29, "HISS": 0.35, "r²SCAN": 0.21}, {"member": "25%: a dangling bond on Si, backed by one Ge, one O and one Si, with Si₀.₇₅Ge₀.₂₅", "note": "In r²SCAN another route's start, with the reactants placed otherwise, lies 0.08 eV under this one's, so the barrier from there is that much higher.", "HSE06": 0.25, "HISS": 0.32, "r²SCAN": 0.17}, {"member": "50%: a dangling bond on Si, backed by one Ge, one O and one Si, with Si₀.₅Ge₀.₅", "HSE06": 0.26, "HISS": 0.33, "r²SCAN": 0.18}], "agreement": {"margin": 0.05, "all methods": {"on_each_member's_sign": {"agree": 3, "disagree": 0}, "on_each_pair's_order": {"agree": 0, "disagree": 0, "too_close_to_tell": 3}}, "HISS against HSE06": {"on_each_member's_sign": {"agree": 3, "disagree": 0}, "on_each_pair's_order": {"agree": 0, "disagree": 0, "too_close_to_tell": 3}, "mean_difference": 0.0667, "mean_absolute_difference_as_percent_of_the_mean_size": 25.0, "mean_absolute_difference_in_changes_between_members_as_percent_of_their_mean_size": null}, "r²SCAN against HSE06": {"on_each_member's_sign": {"agree": 3, "disagree": 0}, "on_each_pair's_order": {"agree": 0, "disagree": 0, "too_close_to_tell": 3}, "mean_difference": -0.08, "mean_absolute_difference_as_percent_of_the_mean_size": 30.0, "mean_absolute_difference_in_changes_between_members_as_percent_of_their_mean_size": null}}}, {"quantity": "the reverse barrier, in eV", "methods_and_checks": [{"for": ["0%: a dangling bond on Si, backed by two Si and one O, with Si"], "about": "Plane-wave PAW DFT, with waves that fade out about a cutoff of 510 eV and end at 561, the one k-point (¼, ¼, ¼) and 0.01 eV of Gaussian smearing. A learned potential proposed each route, and r²SCAN and HSE06 each relaxed its ends and its elastic band, unless a member's note says otherwise. The other hybrids are single points on HSE06's path, and the other functionals on r²SCAN's. Each member has its own lowest route, so the partner atoms can differ, as well as what the series changes. A route has a start and an end. Each is this route's own local minimum, with the reactants or the products side by side, and their lowest form can lie well under it. A site alone was relaxed once from the clean stack's structure, with no search for lower forms. Against 10 measured activation energies of H₂'s reaction with dangling bonds and of the H's loss, with zero-point terms, HSE06 was 0.35 eV off on average (16% of their size). That missed our marks, but beat predicting no change between like cases. The others' mean misses were: HISS 0.36 eV (17%), r²SCAN 0.39 eV (18%). At the Si and Ge of a channel, its barriers counted from H₂ in the gas were on average 0.33 eV too low (21%), and its energies to free an H atom 0.48 eV too high (18%). Some of the measured barriers count from H₂ dissolved in the oxide, which could move that first error by 0.1 eV (6%) either way. Those are all in Si, SiGe, SiC or SiO₂, and no other material's, passivant's or step's energy was checked. For HfO₂/SiO₂ on Si(001), the HSE06 barrier for holes from Si into amorphous SiO₂, as a mean over its interfaces, is 0.61 eV (14%) under the median of 4 laboratories' measurements. For HfO₂/SiO₂ on Si(001), the HSE06 barrier for holes from amorphous HfO₂ into amorphous SiO₂, as a mean over its interfaces, is 0.54 eV (53%) under the median of 2 laboratories' measurements. For HfO₂/SiO₂ on Si(001), the HSE06 barrier for electrons from the valence edge of Si into amorphous SiO₂, as a mean over its interfaces, is 0.63 eV (15%) under the median of 2 laboratories' measurements. "}, {"for": ["25%: a dangling bond on Si, backed by one Ge, one O and one Si, with Si₀.₇₅Ge₀.₂₅"], "about": "Plane-wave PAW DFT, with waves that fade out about a cutoff of 510 eV and end at 561, the one k-point (¼, ¼, ¼) and 0.01 eV of Gaussian smearing. A learned potential proposed each route, and r²SCAN and HSE06 each relaxed its ends and its elastic band, unless a member's note says otherwise. The other hybrids are single points on HSE06's path, and the other functionals on r²SCAN's. Each member has its own lowest route, so the partner atoms can differ, as well as what the series changes. A route has a start and an end. Each is this route's own local minimum, with the reactants or the products side by side, and their lowest form can lie well under it. A site alone was relaxed once from the clean stack's structure, with no search for lower forms. Against 10 measured activation energies of H₂'s reaction with dangling bonds and of the H's loss, with zero-point terms, HSE06 was 0.35 eV off on average (16% of their size). That missed our marks, but beat predicting no change between like cases. The others' mean misses were: HISS 0.36 eV (17%), r²SCAN 0.39 eV (18%). At the Si and Ge of a channel, its barriers counted from H₂ in the gas were on average 0.33 eV too low (21%), and its energies to free an H atom 0.48 eV too high (18%). Some of the measured barriers count from H₂ dissolved in the oxide, which could move that first error by 0.1 eV (6%) either way. Those are all in Si, SiGe, SiC or SiO₂, and no other material's, passivant's or step's energy was checked. For HfO₂/SiO₂ on Si₀.₇₅Ge₀.₂₅(001), the HSE06 barrier for holes from amorphous HfO₂ into amorphous SiO₂, as a mean over its interfaces, is 0.54 eV (53%) under the median of 2 laboratories' measurements. "}, {"for": ["50%: a dangling bond on Si, backed by one Ge, one O and one Si, with Si₀.₅Ge₀.₅"], "about": "Plane-wave PAW DFT, with waves that fade out about a cutoff of 510 eV and end at 561, the one k-point (¼, ¼, ¼) and 0.01 eV of Gaussian smearing. A learned potential proposed each route, and r²SCAN and HSE06 each relaxed its ends and its elastic band, unless a member's note says otherwise. The other hybrids are single points on HSE06's path, and the other functionals on r²SCAN's. Each member has its own lowest route, so the partner atoms can differ, as well as what the series changes. A route has a start and an end. Each is this route's own local minimum, with the reactants or the products side by side, and their lowest form can lie well under it. A site alone was relaxed once from the clean stack's structure, with no search for lower forms. Against 10 measured activation energies of H₂'s reaction with dangling bonds and of the H's loss, with zero-point terms, HSE06 was 0.35 eV off on average (16% of their size). That missed our marks, but beat predicting no change between like cases. The others' mean misses were: HISS 0.36 eV (17%), r²SCAN 0.39 eV (18%). At the Si and Ge of a channel, its barriers counted from H₂ in the gas were on average 0.33 eV too low (21%), and its energies to free an H atom 0.48 eV too high (18%). Some of the measured barriers count from H₂ dissolved in the oxide, which could move that first error by 0.1 eV (6%) either way. Those are all in Si, SiGe, SiC or SiO₂, and no other material's, passivant's or step's energy was checked. For HfO₂/SiO₂ on Si₀.₅Ge₀.₅(001), the HSE06 barrier for holes from amorphous HfO₂ into amorphous SiO₂, as a mean over its interfaces, is 0.54 eV (53%) under the median of 2 laboratories' measurements. For HfO₂/SiO₂ on Si₀.₅Ge₀.₅(001), the HSE06 barrier for electrons from Si₀.₅Ge₀.₅ into amorphous SiO₂, as a mean over its interfaces, is 0.75 eV (24%) under one laboratory's measurement. "}], "members": [{"member": "0%: a dangling bond on Si, backed by two Si and one O, with Si", "HSE06": 0.19, "HISS": 0.19, "r²SCAN": 0.24}, {"member": "25%: a dangling bond on Si, backed by one Ge, one O and one Si, with Si₀.₇₅Ge₀.₂₅", "note": "In r²SCAN another route's start, with the reactants placed otherwise, lies 0.08 eV under this one's, so the barrier from there is that much higher.", "HSE06": 0.25, "HISS": 0.24, "r²SCAN": 0.3}, {"member": "50%: a dangling bond on Si, backed by one Ge, one O and one Si, with Si₀.₅Ge₀.₅", "HSE06": 0.22, "HISS": 0.22, "r²SCAN": 0.28}], "agreement": {"margin": 0.05, "all methods": {"on_each_member's_sign": {"agree": 3, "disagree": 0}, "on_each_pair's_order": {"agree": 0, "disagree": 0, "too_close_to_tell": 3}}, "HISS against HSE06": {"on_each_member's_sign": {"agree": 3, "disagree": 0}, "on_each_pair's_order": {"agree": 0, "disagree": 0, "too_close_to_tell": 3}, "mean_difference": -0.00333, "mean_absolute_difference_as_percent_of_the_mean_size": 1.5, "mean_absolute_difference_in_changes_between_members_as_percent_of_their_mean_size": null}, "r²SCAN against HSE06": {"on_each_member's_sign": {"agree": 3, "disagree": 0}, "on_each_pair's_order": {"agree": 1, "disagree": 0, "too_close_to_tell": 2}, "mean_difference": 0.0533, "mean_absolute_difference_as_percent_of_the_mean_size": 24.2, "mean_absolute_difference_in_changes_between_members_as_percent_of_their_mean_size": null}}}, {"quantity": "the reaction energy, in eV", "methods_and_checks": [{"for": ["0%: a dangling bond on Si, backed by two Si and one O, with Si"], "about": "Plane-wave PAW DFT, with waves that fade out about a cutoff of 510 eV and end at 561, the one k-point (¼, ¼, ¼) and 0.01 eV of Gaussian smearing. A learned potential proposed each route, and r²SCAN and HSE06 each relaxed its ends and its elastic band, unless a member's note says otherwise. The other hybrids are single points on HSE06's path, and the other functionals on r²SCAN's. Each member has its own lowest route, so the partner atoms can differ, as well as what the series changes. A route has a start and an end. Each is this route's own local minimum, with the reactants or the products side by side, and their lowest form can lie well under it. A site alone was relaxed once from the clean stack's structure, with no search for lower forms. Against 10 measured activation energies of H₂'s reaction with dangling bonds and of the H's loss, with zero-point terms, HSE06 was 0.35 eV off on average (16% of their size). That missed our marks, but beat predicting no change between like cases. The others' mean misses were: HISS 0.36 eV (17%), r²SCAN 0.39 eV (18%). At the Si and Ge of a channel, its barriers counted from H₂ in the gas were on average 0.33 eV too low (21%), and its energies to free an H atom 0.48 eV too high (18%). Some of the measured barriers count from H₂ dissolved in the oxide, which could move that first error by 0.1 eV (6%) either way. Those are all in Si, SiGe, SiC or SiO₂, and no other material's, passivant's or step's energy was checked. For HfO₂/SiO₂ on Si(001), the HSE06 barrier for holes from Si into amorphous SiO₂, as a mean over its interfaces, is 0.61 eV (14%) under the median of 4 laboratories' measurements. For HfO₂/SiO₂ on Si(001), the HSE06 barrier for holes from amorphous HfO₂ into amorphous SiO₂, as a mean over its interfaces, is 0.54 eV (53%) under the median of 2 laboratories' measurements. For HfO₂/SiO₂ on Si(001), the HSE06 barrier for electrons from the valence edge of Si into amorphous SiO₂, as a mean over its interfaces, is 0.63 eV (15%) under the median of 2 laboratories' measurements. "}, {"for": ["25%: a dangling bond on Si, backed by one Ge, one O and one Si, with Si₀.₇₅Ge₀.₂₅"], "about": "Plane-wave PAW DFT, with waves that fade out about a cutoff of 510 eV and end at 561, the one k-point (¼, ¼, ¼) and 0.01 eV of Gaussian smearing. A learned potential proposed each route, and r²SCAN and HSE06 each relaxed its ends and its elastic band, unless a member's note says otherwise. The other hybrids are single points on HSE06's path, and the other functionals on r²SCAN's. Each member has its own lowest route, so the partner atoms can differ, as well as what the series changes. A route has a start and an end. Each is this route's own local minimum, with the reactants or the products side by side, and their lowest form can lie well under it. A site alone was relaxed once from the clean stack's structure, with no search for lower forms. Against 10 measured activation energies of H₂'s reaction with dangling bonds and of the H's loss, with zero-point terms, HSE06 was 0.35 eV off on average (16% of their size). That missed our marks, but beat predicting no change between like cases. The others' mean misses were: HISS 0.36 eV (17%), r²SCAN 0.39 eV (18%). At the Si and Ge of a channel, its barriers counted from H₂ in the gas were on average 0.33 eV too low (21%), and its energies to free an H atom 0.48 eV too high (18%). Some of the measured barriers count from H₂ dissolved in the oxide, which could move that first error by 0.1 eV (6%) either way. Those are all in Si, SiGe, SiC or SiO₂, and no other material's, passivant's or step's energy was checked. For HfO₂/SiO₂ on Si₀.₇₅Ge₀.₂₅(001), the HSE06 barrier for holes from amorphous HfO₂ into amorphous SiO₂, as a mean over its interfaces, is 0.54 eV (53%) under the median of 2 laboratories' measurements. "}, {"for": ["50%: a dangling bond on Si, backed by one Ge, one O and one Si, with Si₀.₅Ge₀.₅"], "about": "Plane-wave PAW DFT, with waves that fade out about a cutoff of 510 eV and end at 561, the one k-point (¼, ¼, ¼) and 0.01 eV of Gaussian smearing. A learned potential proposed each route, and r²SCAN and HSE06 each relaxed its ends and its elastic band, unless a member's note says otherwise. The other hybrids are single points on HSE06's path, and the other functionals on r²SCAN's. Each member has its own lowest route, so the partner atoms can differ, as well as what the series changes. A route has a start and an end. Each is this route's own local minimum, with the reactants or the products side by side, and their lowest form can lie well under it. A site alone was relaxed once from the clean stack's structure, with no search for lower forms. Against 10 measured activation energies of H₂'s reaction with dangling bonds and of the H's loss, with zero-point terms, HSE06 was 0.35 eV off on average (16% of their size). That missed our marks, but beat predicting no change between like cases. The others' mean misses were: HISS 0.36 eV (17%), r²SCAN 0.39 eV (18%). At the Si and Ge of a channel, its barriers counted from H₂ in the gas were on average 0.33 eV too low (21%), and its energies to free an H atom 0.48 eV too high (18%). Some of the measured barriers count from H₂ dissolved in the oxide, which could move that first error by 0.1 eV (6%) either way. Those are all in Si, SiGe, SiC or SiO₂, and no other material's, passivant's or step's energy was checked. For HfO₂/SiO₂ on Si₀.₅Ge₀.₅(001), the HSE06 barrier for holes from amorphous HfO₂ into amorphous SiO₂, as a mean over its interfaces, is 0.54 eV (53%) under the median of 2 laboratories' measurements. For HfO₂/SiO₂ on Si₀.₅Ge₀.₅(001), the HSE06 barrier for electrons from Si₀.₅Ge₀.₅ into amorphous SiO₂, as a mean over its interfaces, is 0.75 eV (24%) under one laboratory's measurement. "}], "members": [{"member": "0%: a dangling bond on Si, backed by two Si and one O, with Si", "HSE06": 0.1, "HISS": 0.16, "r²SCAN": -0.03}, {"member": "25%: a dangling bond on Si, backed by one Ge, one O and one Si, with Si₀.₇₅Ge₀.₂₅", "note": "In r²SCAN another route's start, with the reactants placed otherwise, lies 0.08 eV under this one's, so the barrier from there is that much higher.", "HSE06": 0.0, "HISS": 0.07, "r²SCAN": -0.13}, {"member": "50%: a dangling bond on Si, backed by one Ge, one O and one Si, with Si₀.₅Ge₀.₅", "HSE06": 0.04, "HISS": 0.11, "r²SCAN": -0.1}], "agreement": {"margin": 0.05, "all methods": {"on_each_member's_sign": {"agree": 0, "disagree": 2, "too_close_to_tell": 1}, "on_each_pair's_order": {"agree": 1, "disagree": 0, "too_close_to_tell": 2}}, "HISS against HSE06": {"on_each_member's_sign": {"agree": 1, "disagree": 0, "too_close_to_tell": 2}, "on_each_pair's_order": {"agree": 1, "disagree": 0, "too_close_to_tell": 2}, "mean_difference": 0.0667, "mean_absolute_difference_as_percent_of_the_mean_size": null, "mean_absolute_difference_in_changes_between_members_as_percent_of_their_mean_size": 10.0}, "r²SCAN against HSE06": {"on_each_member's_sign": {"agree": 0, "disagree": 0, "too_close_to_tell": 3}, "on_each_pair's_order": {"agree": 2, "disagree": 0, "too_close_to_tell": 1}, "mean_difference": -0.133, "mean_absolute_difference_as_percent_of_the_mean_size": null, "mean_absolute_difference_in_changes_between_members_as_percent_of_their_mean_size": 10.0}}}]}